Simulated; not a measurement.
{"formula": "BaPtZn2", "space_group": "R3m", "property": "optical response and colour of a metal", "method": {"name": "r²SCAN", "program": "dft", "known_error": "In our tests on 21 metals, its reflectance near 633 nm missed the measured one by 4 percentage points in the median, but by 19 to 28 in copper, TiN and AuAl₂, and in an earlier test by 38 in VN."}, "notes": ["The spectrum is that of independent particles, without local fields or spin–orbit coupling. The free electrons' damping isn't calculated, but taken as 0.1 eV. The transitions between bands are smeared by 0.1 eV, and their lifetimes, which would smooth peaks and dips, are left out.", "A reflectance is a flat surface's at normal incidence, and the colour is that of its mirror reflection in daylight. They and ε are means over polarisations. The film is free-standing and has that mean ε, and the sunlight is AM1.5G. The sphere is far smaller than the wavelength, and a value for a range is a mean over photon energy.", "The lowest plasmon is taken as the first energy at which ε₁ rises through zero with an ε₂ under 2, or under 5 if that zero is sharp. The strongest peak of energy loss can lie far higher. Over 8 eV ε₁ often grazes zero, so the plasmon can be many eV wide, and another zero could have counted. Its energy hasn't been tested against measurement."], "structure": {"cell": {"a": 4.442, "c": 16.984}, "sites": [["Ba", "3a", 0, 0, 0], ["Pt", "3a", 0, 0, 0.1896], ["Zn", "3a", 0, 0, 0.516], ["Zn", "3a", 0, 0, 0.8133]], "relaxed_in": "r²SCAN", "starting_structure": "a calculated one from the Alexandria database"}, "values": {"unscreened_plasma_energy_of_free_electrons_eV": 4.74, "least_unscreened_plasma_energy_over_polarisations_eV": 3.29, "polarisation_of_plasmon_and_onset": "across c", "lowest_plasmon_eV": 10.11, "interband_onset_eV": null, "reflectance_percent": {"450 nm": 40, "550 nm": 59, "633 nm": 60, "650 nm": 59}, "permittivity_at_633_nm": {"ε1": -8.7, "ε2": 12}, "interband_ε2": {"0.5 eV": 57, "0.75 eV": 41, "1 eV": 24, "1.25 eV": 20, "1.5 eV": 16, "2 eV": 11, "3 eV": 5.7, "5 eV": 3.8}, "plasmonic_quality_−ε1/ε2_at_633_nm": 0.7, "colour_CIELAB": {"L*": 81, "a*": -4, "b*": 15, "C*": 15}, "sunlight_absorbed_by_an_opaque_piece_percent": 40, "daylight_through_a_10_nm_film_percent": 44, "width_of_hyperbolic_range_eV": 0.0, "absorption_of_a_small_sphere_in_water_um2_per_um3": {"400 to 700 nm": 29, "700 to 1350 nm": 7.2}, "mean_interband_ε2_from_800_to_2500_nm": 31}, "ground_state": {"method": "r²SCAN", "program": "dft", "energy_above_hull_meV_per_atom": 2, "magnetic_order": "none"}, "notes_on_the_results": {"notes": ["The free electrons' plasma energy is 4.74 eV (5.3 across c and 3.3 along c). The plasmon is given for light polarised across c, where the crystal conducts best. That polarisation's ε₁ first rises through zero at 6.42 eV, but with an ε₂ of 2.0 that is too damped to count as a plasmon. With such a loss a zero counts only if its width is under a fifth of its energy, and this one's width is 1.62 eV. The lowest zero that is sharp, or has little loss, is the plasmon at 10.11 eV.", "Up to 8 eV, the mean ε₂ of the transitions between bands has local peaks of 63 at 0.6 eV, 6.7 at 4.3 eV and 3.6 at 6.8 eV. For light polarised across c, the ε₂ of the transitions between bands is already over 1 at 0.3 eV, the lowest energy that is looked at, so no onset is given. A clear window, in which it stays under 1 just above the plasmon, is looked for only where the plasmon lies under 5 eV.", "At 633 nm, by axis, ε is −13 + 15i across c and 0.38 + 8.3i along c. Depending on the polarisation, it reflects 70% across c and 38% along c, a contrast of 32 points.", "Between 0.5 and 5 eV, a small sphere of it in water absorbs with its most prominent peak at 4.91 eV, where its cross-section for each volume is 110 μm² per μm³ and ε is −2.4 + 3.6i for the polarisation that absorbs most. The sphere's plasmon needs ε₁ near −3.5 and a small ε₂.", "From 1.36 eV to 6.41 eV, ε₁ is negative for one polarisation and positive for another, and that is the widest of several such stretches. But to count as hyperbolic it has to be larger in size than ε₂ in both, and no such range is 0.05 eV wide. Within that stretch it comes nearest at 2.72 eV, where ε is −3.6 + 4.6i across c and 3.5 + 4.7i along c."]}, "run_times": {"this_property": ["r²SCAN single point with independent-particle optics (4 atoms, 675 k-points, 65 bands, k·p interpolation between the k-points): 55 s on 4 vCPUs (AMD EPYC)."]}}